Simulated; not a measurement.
{"formula": "Zr4AlSi", "space_group": "P4/mcc", "property": "optical response and colour of a metal", "method": {"name": "r²SCAN", "program": "dft", "known_error": "In our tests on 21 metals, its reflectance near 633 nm missed the measured one by 4 percentage points in the median, but by 19 to 28 in copper, TiN and AuAl₂, and in an earlier test by 38 in VN."}, "notes": ["The spectrum is that of independent particles, without local fields or spin–orbit coupling. The free electrons' damping isn't calculated, but taken as 0.1 eV. The transitions between bands are smeared by 0.1 eV, and their lifetimes, which would smooth peaks and dips, are left out.", "A reflectance is a flat surface's at normal incidence, and the colour is that of its mirror reflection in daylight. They and ε are means over polarisations. The film is free-standing and has that mean ε, and the sunlight is AM1.5G. The sphere is far smaller than the wavelength, and a value for a range is a mean over photon energy.", "The lowest plasmon is taken as the first energy at which ε₁ rises through zero with an ε₂ under 2, or under 5 if that zero is sharp. The strongest peak of energy loss can lie far higher. Over 8 eV ε₁ often grazes zero, so the plasmon can be many eV wide, and another zero could have counted. Its energy hasn't been tested against measurement."], "values": {"unscreened_plasma_energy_of_free_electrons_eV": 3.41, "least_unscreened_plasma_energy_over_polarisations_eV": 3.08, "polarisation_of_plasmon_and_onset": "along c", "lowest_plasmon_eV": 16.89, "interband_onset_eV": null, "reflectance_percent": {"450 nm": 48, "550 nm": 53, "633 nm": 52, "650 nm": 52}, "permittivity_at_633_nm": {"ε1": 1.2, "ε2": 19}, "interband_ε2": {"0.5 eV": 59, "0.75 eV": 40, "1 eV": 33, "1.25 eV": 25, "1.5 eV": 20, "2 eV": 19, "3 eV": 12, "5 eV": 8.7}, "colour_CIELAB": {"L*": 77, "a*": -2, "b*": 4, "C*": 4}, "sunlight_absorbed_by_an_opaque_piece_percent": 44, "daylight_through_a_10_nm_film_percent": 25, "width_of_hyperbolic_range_eV": 0.0, "absorption_of_a_small_sphere_in_water_um2_per_um3": {"400 to 700 nm": 17, "700 to 1350 nm": 5.7}, "mean_interband_ε2_from_800_to_2500_nm": 33}, "structure": {"cell": {"a": 6.705, "c": 5.389}, "sites": [["Zr", "8m", 0.1601, 0.3513, 0], ["Al", "2a", 0, 0, 0.25], ["Si", "2c", 0.5, 0.5, 0.25]], "relaxed_in": "r²SCAN", "starting_structure": "a calculated one from the Alexandria database"}, "ground_state": {"method": "r²SCAN", "program": "dft", "energy_above_hull_meV_per_atom": 24, "magnetic_order": "none"}, "notes_on_the_results": {"notes": ["The free electrons' plasma energy is 3.41 eV (3.1 across c and 4.0 along c). The plasmon is given for light polarised along c, where the crystal conducts best. That polarisation's ε₁ first rises through zero at 2.94 eV, but with an ε₂ of 9.4 that is too damped to count as a plasmon. The lowest zero that is sharp, or has little loss, is the plasmon at 16.89 eV.", "Up to 8 eV, the mean ε₂ of the transitions between bands has a local peak of 10 at 5.7 eV. For light polarised along c, the ε₂ of the transitions between bands is already over 1 at 0.3 eV, the lowest energy that is looked at, so no onset is given. A clear window, in which it stays under 1 just above the plasmon, is looked for only where the plasmon lies under 5 eV.", "At 633 nm, by axis, ε is 3.1 + 20i across c and −2.6 + 17i along c. Depending on the polarisation, it reflects 52% across c and 54% along c, a contrast of 2 points.", "The absorption of a small sphere of it in water has no strong, clear peak between 0.5 and 5 eV, but rises to 46 μm² per μm³ by 5 eV. The sphere's plasmon needs ε₁ near −3.5 and a small ε₂.", "From 0.83 eV to 2.76 eV, ε₁ is negative for one polarisation and positive for another, and that is the widest of several such stretches. But to count as hyperbolic it has to be larger in size than ε₂ in both, and no such range is 0.05 eV wide. Within that stretch it comes nearest at 1.68 eV, where ε is 5.0 + 21i across c and −6.2 + 15i along c."]}, "run_times": {"this_property": ["r²SCAN single point with independent-particle optics (12 atoms, 250 k-points, 166 bands, k·p interpolation between the k-points): 1.9 min on 4 vCPUs (AMD EPYC)."]}}